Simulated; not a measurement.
{"formula": "EuCu2Ge2", "space_group": "I4/mmm", "property": "altermagnetism and spin splitting", "method": {"name": "r²SCAN", "program": "our DFT code", "known_error": "Its classing of a given order agreed with a second analysis for all 137 antiferromagnets in our tests, so it is as sure as the calculated order and structure."}, "notes": ["These values belong to the calculated collinear order, which may well not be the real one, and another order would have others.", "In the calculated order, spins are opposed in half of the Eu–Eu pairs at 4.17 Å and in half at 5.87 Å. The real crystal's pattern can be another.", "The remaining notes are on the crystal's structure and ground state.", "r²SCAN puts Eu's filled 4f levels too high, which narrows the gap of a compound of divalent Eu or closes it, and its volume can be 5% too small. It also binds trivalent Eu too weakly, by about 0.6 eV for each Eu atom beyond its usual error, in our test against measurement.", "r²SCAN can choose the wrong magnetic order in a metal."], "values": {"is_altermagnet": false, "largest_spin_moment_within_a_sphere_μB": 6.73}, "measured": ["Measured: ordered moment 6.7 μB (polycrystal, for Eu, 5 K, neutron powder diffraction)."], "structure": {"cell": {"a": 4.171, "c": 10.149}, "sites": [["Eu", "2a", 0, 0, 0], ["Cu", "4d", 0, 0.5, 0.25], ["Ge", "4e", 0, 0, 0.3758]], "relaxed_in": "r²SCAN", "starting_structure": "a calculated one from the Materials Project"}, "ground_state": {"method": "r²SCAN", "program": "our DFT code", "energy_above_hull_meV_per_atom": 0, "magnetic_order": "antiferromagnetic"}, "repeats": [{"of": "an analysis of altermagnetism", "report": ["VASP calculated it again in r²SCAN, from its magnetic order and with no atom moved. The largest moment in an atom's sphere is 6.71 μB, where it was 6.73.", "Spin symmetry: it isn't an altermagnet, since a translation takes one spin's atoms to the other's, which makes the two spins' bands the same at every k-point. None of the orders that the ground state searched is one.", "VASP made no search of its own for magnetic orders."], "run_times": {"this_calculation": ["VASP, r²SCAN single point (10 atoms, 30 k-points, spin-polarised, light settings): 3.8 min on 4 vCPUs (AMD EPYC).", "VASP, r²SCAN single point (10 atoms, 288 k-points, spin-polarised): 20 min on 16 vCPUs (AMD EPYC).", "Together these used 5.7 vCPU-hours."]}}], "notes_on_the_results": {"notes": ["It isn't an altermagnet, since a translation takes one spin's atoms to the other's, which makes the two spins' bands the same at every k-point. None of the orders that were searched is one."]}}